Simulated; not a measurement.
{"formula": "K3ICl2", "space_group": "P-3m1", "property": "refractive index and optical absorption", "method": {"name": "r²SCAN+rVV10 by independent particles, moved to HSE06's gap, without excitons, local fields, phonons or spin–orbit coupling", "program": "dft", "known_error": "In our tests on 54 crystals with direct gaps over 1.2 eV, it missed the refractive index measured below the gap by 3% on average, while Abbe numbers were about a quarter too high, and absorption near the edge was often only half the measured."}, "notes": ["If p, d or f levels of I form a band edge, spin–orbit coupling mixes them, which can shrink the spread between polarisations.", "The onsets rest on HSE06's gap, which is too narrow in such halides, and leave out excitons, which lower a real edge and so take back part of that error. In our tests on five, that gap lay from 1.5 eV under the measured edge of absorption to 0.3 above it.", "The remaining notes are on the crystal's structure and ground state.", "The gap of a halide in r²SCAN+rVV10 is typically 25 to 35% too narrow, by our tests.", "With spin–orbit coupling a gap in r²SCAN+rVV10 is usually too narrow, so it needn't be nearer the real one than the gap without."], "caution": "Some of these results are doubtful; see the notes after them.", "values": {"refractive_index_at_long_wavelengths": 1.63, "electronic_permittivity": 2.65, "refractive_index_at_589_nm": 1.65, "refractive_index_at_589_nm_by_polarisation": {"across c": 1.65, "along c": 1.66}, "birefringence_at_long_wavelengths": 0.007, "birefringence_at_589_nm": 0.007, "abbe_number": 36, "onset_of_direct_absorption_at_1_per_μm_eV": 5.03, "onset_above_band_gap_eV": 0.25, "onset_of_direct_absorption_at_10_per_μm_eV": 6.29, "direct_absorption_at_589_nm_per_μm": 0, "efficiency_of_an_ideal_solar_cell_0.5_μm_thick_by_direct_absorption_percent": 0.0}, "structure": {"cell": {"a": 4.584, "c": 11.261}, "sites": [["K", "1a", 0, 0, 0], ["K", "2d", "1/3", "2/3", 0.3054], ["I", "1b", 0, 0, 0.5], ["Cl", "2d", "1/3", "2/3", 0.8475]], "relaxed_in": "r²SCAN+rVV10", "starting_structure": "a calculated one from the Open Quantum Materials Database"}, "ground_state": {"method": "r²SCAN+rVV10", "program": "dft", "energy_above_hull_meV_per_atom": 15, "magnetic_order": "none"}, "notes_on_the_results": {"notes": ["Every transition is moved up by 0.56 eV, which makes the least direct gap 4.78 eV, as in HSE06. That is also its band gap.", "The transition across r²SCAN+rVV10's least direct gap, at Γ, is allowed: its Kane energy 2|p|²/m is 1.18 eV, as a mean over polarisations (1.8 across c and 0.00 along c). That is summed over the 2 transitions within about 0.03 eV of the lowest.", "Some polarisation reaches 1 per μm at 4.87 eV, and at 5.66 eV all of them do, a spread of 0.79 eV. By axis, it is first reached at 4.87 eV across c and 5.66 eV along c. In between, the strongest absorption falls back to 1.3 per μm, at 5.57 eV.", "Up to 12 eV, the mean ε₂, smoothed by 0.1 eV, has a peak of 3.9 at 9.0 eV.", "Spin–orbit coupling, which is left out, narrows the least direct gap by 0.34 eV, and may move the onsets by as much."]}, "run_times": {"this_property": ["HSE06 single point with band energies (6 atoms, 36 k-points, bands at 2 k-points): 14 s on 16 vCPUs (Intel Xeon).", "r²SCAN+rVV10 single point with independent-particle optics (6 atoms, 72 k-points, 65 bands, k·p interpolation between the k-points): 42 s on 4 vCPUs (Intel Xeon).", "r²SCAN+rVV10 single point with independent-particle optics (6 atoms, 72 k-points, 1 k-point for the optics, 18 empty bands): 26 s on 4 vCPUs (Intel Xeon).", "Together these used 8.3 vCPU-minutes."]}}